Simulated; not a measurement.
{"formula": "BaPrMn2O5", "space_group": "P4/mmm", "property": "plasma frequency and Fermi velocity", "method": {"name": "r²SCAN+U (U = 1.7 eV on Mn)", "program": "Our DFT code and BoltzTraP2 26.3.1", "known_error": "In our tests on 28 metals, its plasma frequencies missed the measured ones by 13% in the median and were mostly too high, most of all in the magnets Fe and FeSn, at 1.7 and 2.6 times the measured."}, "notes": ["BoltzTraP2 interpolated the bands from 400 irreducible k-points. The sums over the Fermi surface are at 300 K, without spin–orbit coupling. The plasma frequency is Drude's, unscreened. All electrons are taken to have one mean free path λ, which isn't calculated. Correlations that make electrons heavier are left out.", "These figures depend on the U, and this method can leave a real Mott insulator metallic.", "These are the figures of the magnetic order that is given, and can change much with that order.", "The remaining notes are on the crystal's structure and ground state.", "Pr is calculated as trivalent, with its 4f electrons held in the core, so their moment and levels are left out. Its PAW file is pslibrary's, regenerated with an added f projector that was set by agreement with VASP.", "r²SCAN+U can choose the wrong magnetic order, or give one to a crystal that really has none."], "caution": "Some of these results are doubtful; see the notes after them.", "structure": {"cell": {"a": 3.992, "c": 7.743}, "sites": [["Ba", "1a", 0, 0, 0], ["Pr", "1b", 0, 0, 0.5], ["Mn", "2h", 0.5, 0.5, 0.2596], ["O", "1c", 0.5, 0.5, 0], ["O", "4i", 0, 0.5, 0.3033]], "relaxed_in": "r²SCAN+U (U = 1.7 eV on Mn)", "starting_structure": "a calculated one from the Materials Project"}, "values": {"plasma_frequency_eV": 2.64, "rms_fermi_velocity_1e5_m_per_s": 6.64, "resistivity_times_mean_free_path_1e-16_ohm_m2": 46.8, "lowest_plasma_frequency_eV": 0.03, "highest_plasma_frequency_eV": 3.23, "resistivity_times_mean_free_path_along_best_axis_1e-16_ohm_m2": 31.2, "resistivity_times_mean_free_path_along_worst_axis_1e-16_ohm_m2": null}, "ground_state": {"method": "r²SCAN+U", "program": "our DFT code", "energy_above_hull_meV_per_atom": 0, "magnetic_order_without_4f_moments": "antiferromagnetic", "kind_of_order_is_decided_in_this_method": false}, "notes_on_the_results": {"notes": ["The plasma frequency is 3.23 eV in the ab plane and 0.03 along c, with a root mean square of 2.64. On their own k-mesh, these sums have 0.083 states per eV and atom at the Fermi level.", "The resistivity times λ is 31.2 × 10⁻¹⁶ Ω m² in the ab plane and over 100000 along c, with a harmonic mean of 46.8. A product of over 999 isn't given as a value, since it is only rough, and the k-mesh's noise can make it far too low.", "A plasma frequency under 0.2 eV may be mostly the k-mesh's noise.", "The remaining notes are on the crystal's structure and ground state.", "The Mn ions lie on a symmetry axis and, by a rough count from the net moment, may have their d level partly filled, and no run started from a Jahn–Teller distortion that alternates from ion to ion. So r²SCAN+U could have missed a gap that needs such a distortion, or an order of the orbitals or charges.", "The crystal comes out as a metal with its U, which suits insulators: a U favours moments, and an order of charges or orbitals that would open a gap can be missed."]}, "run_times": {"this_property": ["Our DFT code, r²SCAN+U single point with band energies, 5 runs (9 atoms, 810 k-points, spin-polarised): from 17 s (bands at 72 k-points) to 40 s (bands at 320 k-points) on 16 vCPUs (AMD EPYC), summing to 2.3 min.", "BoltzTraP2, band interpolation and Boltzmann transport, 3 runs (9 atoms, 2 bands): from 2 s (168 irreducible k-points) to 3 s (400 irreducible k-points) on 4 vCPUs (Intel Xeon), summing to 8 s.", "Together these used 38 vCPU-minutes."]}}